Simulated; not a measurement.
{"formula": "Ba4Te3F2", "space_group": "C2/m", "property": "band gap under pressure", "method": {"name": "r²SCAN+rVV10, from cells of slightly less and more volume with the shape and atoms relaxed, at 0 K", "program": "dft", "known_error": "In our tests of r²SCAN on nine mostly stiff crystals without moments, the gap's dE/d ln V was on average 1.0 eV from the measured one and its dE/dP 7 meV per GPa, though a soft crystal's error per GPa can be many times that."}, "notes": ["The slopes leave out spin–orbit coupling, which can change them.", "The remaining notes are on the crystal's structure and ground state.", "The gap in r²SCAN+rVV10 is typically 20 to 30% too narrow, by our tests.", "With spin–orbit coupling a gap in r²SCAN+rVV10 is usually too narrow, so it needn't be nearer the real one than the gap without."], "structure": {"cell": {"a": 15.127, "b": 4.672, "c": 10.061, "beta": 121.83}, "sites": [["Ba", "4i", 0.1046, 0, 0.4085], ["Ba", "4i", 0.3155, 0, 0.8904], ["Te", "2a", 0, 0, 0], ["Te", "4i", 0.3791, 0, 0.2849], ["F", "4i", 0.3092, 0, 0.6217]], "relaxed_in": "r²SCAN+rVV10", "starting_structure": "a calculated one from the Alexandria database"}, "values": {"gap_slope_with_pressure_meV_per_GPa": -44.6, "gap_slope_with_log_volume_eV": 1.56, "least_direct_gap_slope_with_log_volume_eV": 2.55, "hydrostatic_bulk_modulus_GPa": 35.0}, "ground_state": {"method": "r²SCAN+rVV10", "program": "dft", "energy_above_hull_meV_per_atom": 80, "band_gap_eV": 2.02, "band_gap_with_spin_orbit_eV": 1.87, "magnetic_order": "none"}, "notes_on_the_results": {"notes": ["With 2% less and more volume (steps of 0.02 in ln V), and the shape and atoms relaxed, the pressure changes by +0.73 and −0.67 GPa, which is a bulk modulus of 35.0 GPa. Each 1% of volume changes a by 0.47%, b by 0.29% and c by 0.38%, and the angles too.", "The r²SCAN+rVV10 gap changes by −33 meV when squeezed and by +29 meV when stretched, so dE/d ln V is 1.56 eV and dE/dP is −44.6 meV per GPa.", "The least direct gap changes by −53 meV when squeezed and by +49 meV when stretched, so its dE/d ln V is 2.55 eV and its dE/dP is −72.7 meV per GPa."]}, "run_times": {"this_property": ["r²SCAN+rVV10 relaxation in a fixed cell, 9 runs (9 atoms, 135 k-points): from 6 s (3 steps) to 24 s (4 steps) on 16 vCPUs, summing to 1.8 min.", "r²SCAN+rVV10 single point with band energies, 2 runs (9 atoms, 36 k-points): 9 s (bands at 51 k-points) and 11 s (bands at 60 k-points) on 16 vCPUs (Intel Xeon).", "r²SCAN+rVV10 single point with band energies (9 atoms, 36 k-points, bands at 41 k-points): 18 s on 4 vCPUs (Intel Xeon).", "Together these used 35 vCPU-minutes."]}}